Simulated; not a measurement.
{"formula": "RbCdCl3", "space_group": "Pnma", "property": "point defect", "of": {"defect": "interstitial Cd"}, "method": {"name": "r²SCAN+rVV10 supercell at one k-point, searched from several starting structures in PBEsol, corrected for its size, and set against HSE06's band edges", "program": "VASP 6.6.1, with our DFT code for the band edges and the permittivity, and pydefect 0.10.1 for the correction"}, "notes": ["Charges from +2 to 0 were calculated, in a supercell of 60 atoms whose images lie 9.7 Å apart. There, at one mean-value k-point, away from Γ, VASP relaxed seven defect structures with PBEsol, and then, with r²SCAN+rVV10, the best at each charge that the defect held. A relaxation stops, often at its first step in the second functional, once it is predicted to gain under 4 meV more in the first or 8 meV in the second, and that gain is counted. One that runs out of steps may have up to 50 meV left. The size correction (after Kumagai and Oba) uses a static permittivity of 5.5 to 7.6 by axis.", "The remaining notes are on the crystal's structure and ground state.", "The gap of a halide in r²SCAN+rVV10 is typically 25 to 35% too narrow, by our tests."], "caution": "Some of these results are doubtful; see the notes after them.", "values": {"host_band_gap_eV": 5.12, "stable_charges": [2, 0], "further_charges_may_be_stable": true, "transition_levels": [{"charges": "+2/0", "above_valence_band_eV": 3.13, "below_conduction_band_eV": 1.99}], "formation_energy_with_fermi_level_at_valence_band_top_eV": {"+2": -4.29, "+1": -1.07, "0": 1.98}, "formation_energy_with_fermi_level_in_mid_gap_eV": 0.83, "growth_for_these_energies": {"favours_the_defect": "most", "chemical_potentials_from_elements_at_0_K_eV": {"Cd": 0.0}, "in_equilibrium_with": ["elemental Cd"]}, "opposite_growth": {"chemical_potentials_from_elements_at_0_K_eV": {"Cd": -2.12}, "in_equilibrium_with": ["Cl₂ gas at 1000 K and 1 bar", "solid Rb₄CdCl₆ from the Materials Project"], "adds_to_formation_energy_eV": 2.12}, "capture_of_a_carrier": {"charge_before": 0, "captures": "hole", "zero_phonon_line_eV": 3.04, "relaxation_energy_eV": 1.09, "mean_phonon_energy_meV": 23, "huang_rhys_factor": 46.9, "classical_barrier_to_nonradiative_capture_eV": 0.87, "emission_peak_if_radiative_eV": 1.95, "emission_width_at_300_K_eV": 0.58}}, "structure": {"cell": {"a": 8.882, "b": 4.017, "c": 14.893}, "sites": [["Rb", "4c", 0.0745, 0.25, 0.1736], ["Cd", "4c", 0.334, 0.25, 0.9434], ["Cl", "4c", 0.2125, 0.25, 0.7909], ["Cl", "4c", 0.331, 0.25, 0.5043], ["Cl", "4c", 0.4737, 0.25, 0.1012]], "relaxed_in": "r²SCAN+rVV10", "starting_structure": "a measured one from the Crystallography Open Database"}, "ground_state": {"method": "r²SCAN+rVV10", "program": "our DFT code", "energy_above_hull_meV_per_atom": 0, "magnetic_order": "none"}, "notes_on_the_results": {"notes": ["Aligned by the mean electrostatic potential, HSE06's valence-band top lies 0.54 eV below r²SCAN+rVV10's, and its conduction-band bottom 0.26 eV above r²SCAN+rVV10's, whose gap is 4.31 eV with the supercell's settings. Unless it is said below, a deep level stays put while those edges move, so its depth changes by that edge's shift.", "The level (+2/0) takes more than one electron at once, but there the charge +1 lies 0.09 eV higher, so near that a negative U isn't shown.", "At a charge of +2, it has 5 Cl at 2.49 to 2.77 Å, and one Cd atom has moved 0.8 Å away from it. At a charge of 0, it has 1 Cd at 2.59 Å and 4 Cl at 2.68 to 2.78 Å, and 3 Cl atoms have moved 0.7 to 0.9 Å away from it.", "At a charge of 0 the defect can capture a hole from the valence-band top, which frees 3.04 eV. The atoms then move, by 7.8 amu^½ Å in mass-weighted distance, and give 1.09 eV to phonons, so the emission peaks at 1.95 eV. Of that relaxation, 0.31 eV is the correction for the cell's size, mostly for the ions' polarisation beyond it. The motion and its forces are only those within the cell. By the forces that set off that motion, the phonons' mean energy is 23 meV, and so the Huang–Rhys factor is 47. That makes the band 0.38 eV wide at half its height in the cold, and 0.58 eV at 300 K. The two states' parabolas cross 0.87 eV up, which is the classical barrier to capture without light. Any error in HSE06's gap passes into these energies. This capture is at the level (+1/0), 3.04 eV above the valence-band top and 2.07 eV below the conduction-band bottom. That isn't among the levels above, since the state at a charge of +1 misses being stable by 0.09 eV where it comes nearest. In that state, with one unpaired electron and 72% of the atoms' spin on two Cd and two Cl, it has 4 Cl at 2.56 to 2.70 Å and 1 Cd at 2.78 Å. Stiff modes rule the phonons' mean energy, so the Huang–Rhys factor is a lower bound. The hole is taken from its band's edge, though by this method it first traps itself in this crystal, by 0.77 eV, which would lower the zero-phonon line by as much. In our tests in GaN, this method's emission peaks were 0.15 to 0.9 eV too low.", "No run was made at a negative charge, since the search stops where PBEsol shows no level of the defect's own for more electrons, so such a state isn't ruled out.", "Cl₂ is taken as no richer than at 1000 K and 1 bar, and all else is at 0 K. With the Fermi level less than 2.14 eV above the valence-band top its energy is below zero, so it would form until it had pushed the Fermi level back.", "Each charge's spin was chosen at a k-point that splits degenerate levels, and in PBEsol unless another came close there, so a higher one may be the true one. Only its likeliest places were calculated, so a lower one may have been missed. Only the nearest neighbours are listed, so longer bonds may be left out. HSE06 often makes so wide a gap too narrow, by a few tenths of an eV or, in the widest, by over 2 eV, so levels may lie further from one edge or both than is given, and one just inside the true gap may be missed. The edges' error also passes into the formation energies of charged states, and of those with a shallow or localised carrier.", "The remaining notes are on the crystal's structure and ground state.", "Learned potentials relaxed some other structures of this formula and put them higher, and DFT didn't calculate them, so one may still be lower."], "on_the_method": {"known_error": "This sort of defect wasn't checked systematically, but donors' levels deeper than 0.1 eV were 0.4 eV from measured ones on average, and anion vacancies' 0.6 eV; formation energies were 0.5 eV off for Schottky and Frenkel pairs, nearly all in halides, and a like calculation of neutral oxygen vacancies was 0.8 eV off."}}, "run_times": {"this_property": ["Our DFT code, r²SCAN single point, 2 runs (20 atoms): 18 s (20 k-points) and 30 s (84 k-points) on 4 vCPUs (AMD EPYC).", "Our DFT code, r²SCAN single point with band energies, 2 runs (20 atoms, 20 k-points): 10 s (bands at 22 k-points) and 18 s (bands at 61 k-points) on 16 vCPUs (AMD EPYC).", "Our DFT code, HSE06 single point with band energies (20 atoms, 18 k-points, bands at 2 k-points): 2.5 min on 16 vCPUs (AMD EPYC).", "Our DFT code, r²SCAN single point with band energies (20 atoms, 32 k-points, bands at 4 k-points): 23 s on 4 vCPUs (AMD EPYC).", "Our DFT code, r²SCAN DFPT Γ-point phonons, permittivity and Born charges with their ground state (20 atoms, 20 k-points, further k-points of its own for the field's response): 61 s on 16 vCPUs (AMD EPYC).", "pydefect, finite-size charge corrections, 9 runs: 2 to 3 s each on 4 vCPUs (AMD EPYC), summing to 20 s.", "Its runs, timed or not, include those on the perfect crystal, and any on an element, but not those behind its hull of competing phases."]}}